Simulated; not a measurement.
{"formula": "IrPdZnGa", "space_group": "F-43m", "property": "optical response and colour of a metal", "method": {"name": "r²SCAN", "program": "dft", "known_error": "In our tests on 21 metals, its reflectance near 633 nm missed the measured one by 4 percentage points in the median, but by 19 to 28 in copper, TiN and AuAl₂, and in an earlier test by 38 in VN."}, "notes": ["The spectrum is that of independent particles, without local fields or spin–orbit coupling. The free electrons' damping isn't calculated, but taken as 0.1 eV. The transitions between bands are smeared by 0.1 eV, and their lifetimes, which would smooth peaks and dips, are left out.", "A reflectance is a flat surface's at normal incidence, and the colour is that of its mirror reflection in daylight. They and ε are means over polarisations. The film is free-standing and has that mean ε, and the sunlight is AM1.5G. The sphere is far smaller than the wavelength, and a value for a range is a mean over photon energy. The dip is the lowest clear local minimum from 390 to 750 nm, and its place is only rough.", "The lowest plasmon is taken as the first energy at which ε₁ rises through zero with an ε₂ under 2, or under 5 if that zero is sharp. The strongest peak of energy loss can lie far higher. Over 8 eV ε₁ often grazes zero, so the plasmon can be many eV wide, and another zero could have counted. Its energy hasn't been tested against measurement."], "values": {"unscreened_plasma_energy_of_free_electrons_eV": 6.29, "lowest_plasmon_eV": 19.14, "interband_onset_eV": null, "reflectance_percent": {"450 nm": 46, "550 nm": 52, "633 nm": 52, "650 nm": 54}, "permittivity_at_633_nm": {"ε1": -3.2, "ε2": 13}, "dip_in_reflectance": {"wavelength_nm": 590, "reflectance_percent": 49}, "interband_ε2": {"0.5 eV": 46, "0.75 eV": 29, "1 eV": 20, "1.25 eV": 16, "1.5 eV": 15, "2 eV": 13, "3 eV": 9.6, "5 eV": 5.5}, "plasmonic_quality_−ε1/ε2_at_633_nm": 0.24, "colour_CIELAB": {"L*": 77, "a*": -4, "b*": 5, "C*": 7}, "sunlight_absorbed_by_an_opaque_piece_percent": 38, "daylight_through_a_10_nm_film_percent": 31, "absorption_of_a_small_sphere_in_water_um2_per_um3": {"400 to 700 nm": 22, "700 to 1350 nm": 6.5}, "mean_interband_ε2_from_800_to_2500_nm": 23}, "structure": {"cell": {"a": 6.055}, "sites": [["Ir", "4a", 0, 0, 0], ["Pd", "4b", 0.5, 0.5, 0.5], ["Zn", "4c", 0.25, 0.25, 0.25], ["Ga", "4d", 0.75, 0.75, 0.75]], "relaxed_in": "r²SCAN", "starting_structure": "a calculated one from the Alexandria database"}, "ground_state": {"method": "r²SCAN", "program": "dft", "energy_above_hull_meV_per_atom": 42, "magnetic_order": "none"}, "notes_on_the_results": {"notes": ["The mean ε₁ first rises through zero at 2.96 eV, but with an ε₂ of 9.6 that is too damped to count as a plasmon. The lowest zero that is sharp, or has little loss, is the plasmon at 19.14 eV.", "Up to 8 eV, the mean ε₂ of the transitions between bands has a local peak of 8.3 at 6.0 eV. It is already over 1 at 0.3 eV, the lowest energy that is looked at, so no onset is given. A clear window, in which it stays under 1 just above the plasmon, is looked for only where the plasmon lies under 5 eV.", "Between 0.5 and 5 eV, a small sphere of it in water absorbs with its most prominent peak at 4.80 eV, where its cross-section for each volume is 53 μm² per μm³ and ε is 1.2 + 5.9i. The sphere's plasmon needs ε₁ near −3.5 and a small ε₂."]}, "run_times": {"this_property": ["r²SCAN single point with independent-particle optics (4 atoms, 10×10×10 k-mesh, 60 bands, k·p interpolation between the k-points): 37 s on 4 vCPUs (Intel Xeon)."]}}